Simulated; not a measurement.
{"formula": "CaLaPdAu", "space_group": "Amm2", "property": "Bader charges", "method": {"name": "r²SCAN, with Bader's analysis of the density", "program": "our DFT code", "known_error": "In our tests on over 100 crystals, our DFT code's and VASP's mean charges of an element differed by 0.01 e in the median, and by about 0.3 e at most, in perchlorates, where our DFT code's match a calculation with all the electrons."}, "notes": ["A Bader charge is not an oxidation state: in a salt it's usually smaller, and in an alloy it also counts how the atoms share the space.", "Our own script averages the atoms' charges, and gives any maximum of the density on a bond between two like atoms of a non-metal or metalloid to those atoms.", "Electrons between the atoms, as in an electride, count as an atom's unless the density has a maximum there.", "The values leave out spin–orbit coupling."], "structure": {"cell": {"a": 4.5, "b": 4.017, "c": 11.274}, "sites": [["Ca", "2a", 0, 0, 0], ["La", "2b", 0.5, 0, 0.2746], ["Pd", "2a", 0, 0, 0.7241], ["Au", "2b", 0.5, 0, 0.5561]], "relaxed_in": "r²SCAN", "starting_structure": "a calculated one from the Alexandria database"}, "values": {"mean_charges_e": {"Ca": 1.38, "La": 1.43, "Pd": -1.36, "Au": -1.46}, "mean_basin_volumes_Å3": {"Ca": 14.6, "La": 23.8, "Pd": 30.1, "Au": 33.4}}, "ground_state": {"method": "r²SCAN", "program": "our DFT code", "energy_above_hull_meV_per_atom": 3, "magnetic_order": "none"}, "run_times": {"this_property": ["Our DFT code, r²SCAN single point with Bader charges (4 atoms, 2,112 k-points): 60 s on 4 vCPUs (AMD EPYC)."]}}